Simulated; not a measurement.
{"formula": "ZnInGeAs3", "space_group": "Cm", "property": "point defect", "of": {"defect": "Sb on Ge's site"}, "method": {"name": "r²SCAN+rVV10 supercell at one k-point, searched from several starting structures in PBEsol, corrected for its size, and set against HSE06's band edges", "program": "VASP 6.6.1, with our DFT code for the band edges and the permittivity, and pydefect 0.10.1 for the correction", "known_error": "Twenty donors' levels were 0.15 eV from measured ones on average, but the seven deeper than 0.1 eV were 0.4 off and the worst 1.4; formation energies were 0.5 eV off for Schottky and Frenkel pairs, nearly all in halides, and a like calculation of neutral oxygen vacancies was 0.8 eV off; those tests had no host whose gap r²SCAN closes."}, "notes": ["Charges from +1 to −1 were calculated, in a supercell of 48 atoms whose images lie 10.0 Å apart. There, at one mean-value k-point, away from Γ, VASP relaxed eleven defect structures with PBEsol, and then, with r²SCAN+rVV10, the best at each charge that the defect held. A relaxation stops, often at its first step in the second functional, once it is predicted to gain under 4 meV more in the first or 8 meV in the second, and that gain is counted. One that runs out of steps may have up to 50 meV left. The size correction (after Kumagai and Oba) uses a static permittivity of 14.4 to 15.1 by axis, from our DFT code's perturbation theory with r²SCAN. That functional gives this crystal next to no gap, so the permittivity is a rough one, from a coarse k-mesh that avoids the points of high symmetry."], "caution": "Some of these results are doubtful; see the notes after them.", "structure": {"cell": {"a": 13.531, "b": 4.082, "c": 5.804, "beta": 115.29}, "sites": [["Zn", "2a", 0, 0, 0], ["In", "2a", 0.3321, 0, 0.3172], ["Ge", "2a", 0.662, 0, 0.6373], ["As", "2a", 0.1545, 0, 0.8793], ["As", "2a", 0.5065, 0, 0.229], ["As", "2a", 0.8328, 0, 0.5982]], "relaxed_in": "r²SCAN+rVV10", "starting_structure": "a calculated one from the Alexandria database"}, "values": {"host_band_gap_eV": 0.3, "stable_charges": [1, 0], "transition_levels": [{"charges": "+1/0", "above_valence_band_eV": 0.3, "below_conduction_band_eV": 0.0, "kind": "shallow donor"}], "formation_energy_with_fermi_level_at_valence_band_top_eV": {"+1": 0.27, "0": 0.57}, "formation_energy_with_fermi_level_in_mid_gap_eV": 0.42, "growth_for_these_energies": {"favours_the_defect": "most", "chemical_potentials_from_elements_at_0_K_eV": {"Sb": 0.0, "Ge": -0.26}, "in_equilibrium_with": ["the phases into which the crystal would decompose, in its place", "elemental Sb", "solid ZnGeAs₂ from the Materials Project", "solid ZnAs₂ from the Materials Project"]}}, "ground_state": {"method": "r²SCAN+rVV10", "program": "our DFT code", "energy_above_hull_meV_per_atom": 26, "magnetic_order": "none"}, "notes_on_the_results": {"notes": ["Aligned by the mean electrostatic potential, HSE06's valence-band top lies 0.17 eV below r²SCAN+rVV10's, and its conduction-band bottom 0.14 eV above r²SCAN+rVV10's, whose gap is 0.00 eV with the supercell's settings. Since its bands meet or nearly do, r²SCAN+rVV10's edges needn't be the same states as HSE06's, so whatever rests on them is rough. Unless it is said below, a deep level stays put while those edges move, so its depth changes by that edge's shift.", "The level (+1/0) is shallow: no deeper state of its electron was found by a search that began in PBEsol, and a hydrogen-like model with a calculated band mass of 0.069 free-electron masses binds it by under 0.01 eV.", "At a charge of +1, it has 4 As at 2.57 to 2.66 Å, where Ge had 4 As at 2.40 to 2.50 Å.", "These energies put the crystal 26 meV per atom above its competing phases of other formulas, which is within the functional's error, so it is taken as level with them, which narrows the chemical potentials' range or fixes them.", "With the Fermi level at the valence-band top, the formation energy is 2.09 eV at a charge of −1. By these runs that charge is never stable, and in a larger cell the defect may not keep it.", "With so narrow a gap in r²SCAN the bands are far from parabolic, so the band mass is rough, and so is a shallow level's depth. Only the nearest neighbours are listed, so longer bonds may be left out.", "The remaining notes are on the crystal's structure and ground state.", "The ground state's bands, in r²SCAN+rVV10, touch or overlap only slightly, and that functional can close a real gap."]}, "run_times": {"this_property": ["Our DFT code, r²SCAN single point, 2 runs (6 atoms): 9 s (64 k-points) and 33 s (576 k-points) on 4 vCPUs.", "Our DFT code, r²SCAN single point with band energies, 2 runs (6 atoms, 320 k-points): 16 s (bands at 414 k-points) and 26 s (bands at 1,353 k-points) on 16 vCPUs (AMD EPYC).", "Our DFT code, r²SCAN single point with band energies, 2 runs (6 atoms): 9 s (135 k-points, bands at 4 k-points) and 12 s (320 k-points, bands at 15 k-points) on 4 vCPUs (AMD EPYC).", "Our DFT code, HSE06 single point with band energies, 4 runs (6 atoms, 135 k-points): from 96 s (bands at 4 k-points) to 2.7 min (bands at 6 k-points) on 16 vCPUs (AMD EPYC), summing to 9.1 min.", "Our DFT code, r²SCAN DFPT permittivity and Born charges with their ground state (6 atoms, 72 k-points): 81 s on 16 vCPUs (AMD EPYC).", "Our DFT code, r²SCAN DFPT Γ-point phonons with their ground state (6 atoms, 72 k-points): 6.0 min on 16 vCPUs (AMD EPYC).", "pydefect, finite-size charge corrections, 10 runs: 2 s each on 4 vCPUs (AMD EPYC), summing to 20 s.", "Its runs, timed or not, include those on the perfect crystal, and any on an element, but not those behind its hull of competing phases."]}}